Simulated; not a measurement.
{"formula": "CaLaMg2Ge2", "space_group": "P-3m1", "property": "relaxed structure and formation energy", "method": {"name": "r²SCAN", "program": "dft", "known_error": "On alloys and other crystals with few anions or none in our tests, it missed measured formation enthalpies by 0.05 eV per atom and volumes by 1.5% on average. Its competing phases and elements may have used any of our builds. Put on one zero, their energies agreed within 0.13 meV per atom in nine of ten, but about one magnetic run in fifty ended in another state."}, "notes": ["A learned potential took the relaxation's first steps, and DFT finished it. No distortion of lower symmetry was looked for, except any that an order of spins or orbitals brings, so the crystal may be unstable against one.", "The hull is built from a list of measured and predicted phases of these elements, in the same method. Most of those were relaxed by a learned potential and then loosely by DFT, which in a few left the potential's cell as it was.", "The states at the Fermi level are averaged over about 0.1 eV.", "Our list of phases has no other structure of this formula, so none was compared."], "values": {"formation_energy_eV_per_atom": -0.612, "energy_above_hull_meV_per_atom": 75, "cohesive_energy_eV_per_atom": 3.48, "band_gap_eV": 0.0, "states_at_fermi_level_per_eV_per_atom": 0.33, "unenhanced_sommerfeld_coefficient_mJ_per_K2_per_mol_of_atoms": 0.78, "density_g_per_cm3": 4.34, "volume_Å3_per_atom": 23.75, "magnetic_order": "none", "dimensions_of_bonding": 3, "is_polar": false, "nearest_neighbours_Å": {"Mg–Ge": 2.69, "Ca–Mg": 3.14, "La–Ge": 3.34}, "neighbours": {"Ca": "6 Mg at 3.14 Å, 6 Ge at 3.24 Å and 2 La at 3.81 Å", "La": "6 Ge at 3.34 Å, 6 Mg at 3.46 Å and 2 Ca at 3.81 Å", "Mg": "4 Ge (3 at 2.69 and 1 at 3.44 Å), 3 Ca at 3.14 Å and 3 La at 3.46 Å", "Ge": "4 Mg (3 at 2.69 and 1 at 3.44 Å), 3 Ca at 3.24 Å and 3 La at 3.34 Å"}, "lowest_mixture_of_other_formulas": [{"formula": "CaMgGe", "space_group": "Pnma", "share_of_atoms": 0.5, "formation_energy_eV_per_atom": -0.661, "structure_is_from": "the Materials Project"}, {"formula": "La2MgGe2", "space_group": "P4/mbm", "share_of_atoms": 0.357, "formation_energy_eV_per_atom": -0.854, "structure_is_by_analogy": true}, {"formula": "La2Mg17", "space_group": "P6_3/mmc", "share_of_atoms": 0.075, "formation_energy_eV_per_atom": -0.093, "structure_is_from": "the Materials Project"}, {"formula": "La4Mg7Ge6", "space_group": "C2/m", "share_of_atoms": 0.068, "formation_energy_eV_per_atom": -0.665}], "energy_above_that_mixture_meV_per_atom": 75}, "structure": {"cell": {"a": 4.647, "c": 7.621}, "sites": [["Ca", "1a", 0, 0, 0], ["La", "1b", 0, 0, 0.5], ["Mg", "2d", "1/3", "2/3", 0.2134], ["Ge", "2d", "1/3", "2/3", 0.7616]], "relaxed_in": "r²SCAN", "before_relaxation": {"source": "a calculated one from the Alexandria database", "space_group": "P-3m1", "cell": {"a": 4.682, "c": 7.57}, "sites": [["Ca", "1a", 0, 0, 0], ["La", "1b", 0, 0, 0.5], ["Mg", "2d", "1/3", "2/3", 0.2185], ["Ge", "2d", "1/3", "2/3", 0.7582]]}}, "notes_on_the_results": {"notes": ["The formation energy is relative to fcc Ca, double hcp La, hcp Mg and diamond Ge.", "No lower state came from starting with parallel or opposed spins. The first, coarse run had moments, which died in the relaxation."]}, "run_times": {"relaxation_and_ground_state": ["The learned potential PET-MAD, first guess at the structure, which DFT may not use (6 atoms): 10 s on 4 vCPUs (Intel Xeon).", "r²SCAN single point, 6 runs: from 8 s (6 atoms, 288 k-points, light settings) to 15 s (12 atoms, 144 k-points, spin-polarised, light settings) on 4 vCPUs (AMD EPYC), summing to 64 s.", "r²SCAN single point, 2 runs (12 atoms, 144 k-points, spin-polarised, light settings): 8 to 10 s each on 16 vCPUs (AMD EPYC).", "r²SCAN relaxation, 2 runs (6 atoms, 320 k-points, spin-polarised, 6 steps): 11 to 15 s each on 16 vCPUs (AMD EPYC).", "r²SCAN single point with band energies (6 atoms, 375 k-points, bands at 190 k-points): 15 s on 4 vCPUs (AMD EPYC).", "Together these used 18 vCPU-minutes."]}}